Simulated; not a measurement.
{"formula": "Li2Tl", "space_group": "Cmcm", "property": "relaxed structure and formation energy", "method": {"name": "r²SCAN", "program": "our DFT code", "known_error": "On alloys and other crystals with few anions or none in our tests, it missed measured formation enthalpies by 0.05 eV per atom and volumes by 1.5% on average. Its competing phases and elements may have used one too. Put on one zero, their energies agreed within 0.13 meV per atom in nine of ten, but about one magnetic run in fifty ended in another state."}, "notes": ["A learned potential took the relaxation's first steps, and DFT finished it. No distortion of lower symmetry was looked for, except any that an order of spins or orbitals brings, so the crystal may be unstable against one.", "The values with spin–orbit coupling rest on a further run, with no atom moved. All the others leave it out. In our tests on six compounds, our DFT code and VASP differed by 0.01 eV per atom on average in the coupling's effect on the formation energy.", "The hull is built from a list of measured and predicted phases of these elements, in the same method. Most of those were relaxed by a learned potential and then loosely by DFT, which in a few left the potential's cell as it was.", "Without spin–orbit coupling, which lowers free atoms of Tl, Pb, Bi and Po, the cohesive energy is too high.", "The states at the Fermi level are averaged over about 0.1 eV.", "A label such as Li1 counts that element's sites, in the structure's order.", "The formation energy is relative to bcc Li and hcp Tl."], "values": {"formation_energy_eV_per_atom": -0.277, "energy_above_hull_meV_per_atom": 0, "cohesive_energy_eV_per_atom": 2.02, "band_gap_eV": 0.0, "states_at_fermi_level_per_eV_per_atom": 0.27, "unenhanced_sommerfeld_coefficient_mJ_per_K2_per_mol_of_atoms": 0.64, "density_g_per_cm3": 6.38, "volume_Å3_per_atom": 18.95, "magnetic_order": "none", "formation_energy_with_spin_orbit_eV_per_atom": -0.315, "band_gap_with_spin_orbit_eV": 0.0, "states_at_fermi_level_with_spin_orbit_per_eV_per_atom": 0.26, "dimensions_of_bonding": 3, "is_polar": false, "nearest_neighbours_Å": {"Li–Tl": 2.81, "Li–Li": 2.85}, "neighbours": {"Li1": "7 Li (6 at 2.85 to 2.96 and 1 at 3.43 Å) and 7 Tl (2 at 2.97, 1 at 3.24 and 4 at 3.36 Å)", "Li2": "5 Tl (2 at 2.81, 2 at 2.87 and 1 at 3.40 Å) and 9 Li (4 at 2.85 to 2.96 and 5 at 3.36 to 3.43 Å)", "Tl": "12 Li at 2.81 to 3.40 Å and 2 Tl at 3.06 Å"}, "lowest_mixture_of_other_formulas": [{"formula": "Li5Tl2", "space_group": "R-3m", "share_of_atoms": 0.583, "formation_energy_eV_per_atom": -0.269, "structure_is_from": "the Materials Project"}, {"formula": "Li3Tl2", "space_group": "R-3m", "share_of_atoms": 0.417, "formation_energy_eV_per_atom": -0.269, "structure_is_by_analogy": true}], "energy_above_that_mixture_meV_per_atom": -8}, "structure": {"cell": {"a": 4.724, "b": 10.07, "c": 4.78}, "sites": [["Li", "4c", 0, 0.0835, 0.25], ["Li", "4c", 0, 0.7424, 0.25], ["Tl", "4c", 0, 0.405, 0.25]], "relaxed_in": "r²SCAN", "before_relaxation": {"source": "a calculated one from the Materials Project", "space_group": "Cmcm", "cell": {"a": 4.7, "b": 10.12, "c": 4.747}, "sites": [["Li", "4c", 0, 0.0834, 0.25], ["Li", "4c", 0, 0.7416, 0.25], ["Tl", "4c", 0, 0.4042, 0.25]]}}, "notes_on_the_results": {"notes": ["Learned potentials relaxed some other structures of this formula and put them higher, and DFT didn't calculate them, so one may still be lower. The nearest is in space group C222_1, and is estimated to lie about 45 meV per atom higher.", "The relaxed crystal is itself among the listed phases, one from the Materials Project, and the Materials Project or the COD lists a sample in its space group.", "No moments survive from a start with parallel spins."]}, "run_times": {"relaxation_and_ground_state": ["Our DFT code, r²SCAN single point, 4 runs (6 atoms): from 5 s (288 k-points, light settings) to 8 s (288 k-points, spin-polarised, light settings) on 4 vCPUs (AMD EPYC), summing to 28 s.", "Our DFT code, r²SCAN relaxation (6 atoms, 320 k-points, 6 steps): 10 s on 4 vCPUs (AMD EPYC).", "Our DFT code, r²SCAN relaxation (6 atoms, 864 k-points, 5 steps): 7 s on 16 vCPUs (AMD EPYC).", "Our DFT code, r²SCAN single point with band energies (6 atoms, 420 k-points, bands at 342 k-points): 5 s on 16 vCPUs (AMD EPYC).", "Our DFT code, r²SCAN single point with density of states (6 atoms, 162 k-points, 1,296-point k-mesh for the density of states): 8 s on 4 vCPUs (AMD EPYC).", "Our DFT code, r²SCAN+SOC single point with density of states (6 atoms, 162 k-points, 1,296-point k-mesh for the density of states): 9 s on 16 vCPUs (AMD EPYC).", "Together these used 8.7 vCPU-minutes."]}}